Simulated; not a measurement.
{"formula": "ZnAlCrO4", "space_group": "Imma", "property": "magnetic ground state among collinear orders", "method": {"name": "r²SCAN+U (U = 1 eV on Cr)", "program": "dft", "known_error": "On oxides and halides with a U in our tests, it told rightly whether a magnet has a net moment or is an antiferromagnet in 158 of 184, missed measured ordered moments by 0.3 μB on average, and gave an order to 10 of 11 that really have none. Its competing phases and elements may have used one too. Put on one zero, their energies agreed within 0.13 meV per atom in nine of ten, but about one magnetic run in fifty ended in another state."}, "notes": ["The moments are spins alone, and a site's is that within a sphere whose radius is about 0.4 of its atom's shortest bond.", "In our tests on oxides, the gap in r²SCAN with a U missed measured ones by 0.5 eV on average, and was about as often too wide as too narrow."], "caution": "Some of these results are doubtful; see the notes after them.", "structure": {"cell": {"a": 5.763, "b": 5.816, "c": 8.246}, "sites": [["Zn", "4e", 0, 0.25, 0.6264], ["Al", "4c", 0.25, 0.25, 0.25], ["Cr", "4a", 0, 0, 0], ["O", "8h", 0, 0.0308, 0.241], ["O", "8i", 0.2325, 0.25, 0.0198]], "relaxed_in": "r²SCAN+U (U = 1 eV on Cr)", "starting_structure": "a calculated one, made by putting other elements into a structure from the Materials Project or the Crystallography Open Database and relaxing it with the learned potential PET-OMat"}, "values": {"magnetic_order": "antiferromagnetic", "kind_of_order_is_decided_in_this_method": true, "net_moment_μB_per_formula_unit": 0.0, "site_moments_μB": {"Cr": [2.43, -2.43]}, "list_of_orders": [{"order": "the ground state's order (spins opposed in all of the Cr–Cr pairs at 2.93 Å, none at 5.02 Å and none at 5.75 Å)", "energy_meV_per_magnetic_atom": -11.4}, {"order": "spins opposed in all of the Cr–Cr pairs at 2.93 Å, half at 5.02 Å and all at 5.75 Å", "energy_meV_per_magnetic_atom": -11.2}, {"order": "spins opposed in all of the Cr–Cr pairs at 2.93 Å, all at 5.02 Å and none at 5.75 Å", "energy_meV_per_magnetic_atom": -9.7}, {"order": "spins opposed in half of the Cr–Cr pairs at 2.93 Å, half at 5.02 Å and all at 5.75 Å", "energy_meV_per_magnetic_atom": -6.9}, {"order": "parallel spins", "energy_meV_per_magnetic_atom": 0}]}, "ground_state": {"method": "r²SCAN+U", "program": "dft", "energy_above_hull_meV_per_atom": 2}, "notes_on_the_results": {"notes": ["By their coarse meshes of k-points, the list's energies can be several meV off.", "Spins are opposed in all of the Cr–Cr pairs at 2.91 Å. The spins form alternating (010) layers, 2.9 Å apart.", "This is the lowest state found from nine collinear starts. The list's distances and energies, per Cr, are from rougher runs with fewer k-points, on the structure relaxed from parallel spins. With the two compared states relaxed and with the full k-points, this state lies 14.5 meV per Cr below parallel spins. The list leaves out further states, from −6.4 up."]}}